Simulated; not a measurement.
{"formula": "LaAlO3", "space_group": "I4/mcm", "property": "electronic permittivity and Born charges", "method": {"name": "HSE06 perturbation theory, with the ions held, on the structure from r²SCAN", "program": "dft", "known_error": "In our tests of HSE06 on 19 crystals without moments, the electronic permittivity was typically 2% from the measured one, and at worst 35% too low."}, "notes": ["The indices and the reflectance, at normal incidence, hold well below the gap and above the vibrations, and the polarisability is by Clausius and Mossotti's relation. A single permittivity is a mean over directions, and the single index and the reflectance follow from the mean electronic permittivity. The principal indices are listed lowest first, and the birefringence is their spread.", "Tensors have x along a and y in the plane of a and b, and a Born tensor is that of the atom at its site's listed position, with a row for each direction of the field. An element's sites are numbered in the structure's order.", "The structure's stability wasn't tested in HSE06.", "The remaining notes are on the crystal's structure and ground state.", "A measured crystal that otherwise matches it is reported with a distortion to a lower symmetry, which the calculated one lacks.", "The gap in r²SCAN is typically 20 to 30% too narrow, by our tests."], "structure": {"cell": {"a": 5.353, "c": 7.608}, "sites": [["La", "4b", 0, 0.5, 0.25], ["Al", "4c", 0, 0, 0], ["O", "4a", 0, 0, 0.25], ["O", "8h", 0.225, 0.725, 0]], "relaxed_in": "r²SCAN", "starting_structure": "a calculated one from the Materials Project"}, "values": {"electronic_permittivity": 4.18, "refractive_index": 2.04, "principal_refractive_indices": [2.038, 2.038, 2.058], "birefringence": 0.021, "reflectance_below_the_gap": 0.118, "electronic_polarisability_Å3_per_formula_unit": 6.7, "electronic_permittivity_tensor": [[4.15, 0, 0], [0, 4.15, 0], [0, 0, 4.24]], "born_charges_e": [{"site": "La", "mean": 4.37, "tensor": [[4.3, 0, 0], [0, 4.3, 0], [0, 0, 4.5]]}, {"site": "Al", "mean": 2.97, "tensor": [[2.97, 0.13, 0], [-0.13, 2.97, 0], [0, 0, 2.96]]}, {"site": "O1", "mean": -2.45, "tensor": [[-2.44, 0, 0], [0, -2.44, 0], [0, 0, -2.47]]}, {"site": "O2", "mean": -2.44, "tensor": [[-2.42, 0.03, 0], [0.03, -2.42, 0], [0, 0, -2.5]]}]}, "measured": ["The measured refractive index is 2, for light of 1,240 nm, by spectroscopic ellipsometry, on a single crystal, for the crystal whose published structure has space group R-3c (Nepomniashchaia et al., Optical Materials Express, 2022).", "An index that is measured with visible or near-infrared light lies above its long-wavelength limit, and the more so the nearer the light is to the gap.", "Measured on LaAlO3 (phase not stated): electronic permittivity 4.", "Measured on LaAlO3 (perovskite, R-3c): electronic permittivity 4.51 (single crystal, FTIR reflectivity with factorized TO-LO fit).", "Measured on LaAlO3 (R-3c): refractive index 2 (single crystal, at 611 nm).", "Measured on LaAlO3 (phase not stated): refractive index 4.98 (at 299792 nm, at 1 THz)."], "ground_state": {"method": "r²SCAN", "program": "dft", "energy_above_hull_meV_per_atom": 0, "magnetic_order": "none"}, "run_times": {"this_property": ["HSE06 single point (10 atoms, 3×3×3 k-mesh): 4 s on 16 vCPUs (AMD EPYC).", "HSE06 DFPT permittivity and Born charges with their ground state (10 atoms, 3×3×3 k-mesh, further k-points of its own for the field's response): 16 s on 16 vCPUs (AMD EPYC).", "Together these used 5.3 vCPU-minutes."]}}